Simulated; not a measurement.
{"formula": "ZnSiO3", "space_group": "C2/c", "property": "Bader charges", "method": {"name": "r²SCAN, with Bader's analysis of the density", "program": "our DFT code", "known_error": "In our tests on over 100 crystals, our DFT code's and VASP's mean charges of an element differed by 0.01 e in the median, and by about 0.3 e at most, in perchlorates, where our DFT code's match a calculation with all the electrons."}, "notes": ["Sites are numbered by element in the order of the structure's list, and are given only where an element's atoms differ by 0.05 e or more.", "A Bader charge is not an oxidation state: in a salt it's usually smaller, and in an alloy it also counts how the atoms share the space.", "Our own script averages the atoms' charges, and gives any maximum of the density on a bond between two like atoms of a non-metal or metalloid to those atoms.", "The remaining notes are on the crystal's structure and ground state.", "The measured crystal that matches it was made under high pressure, and may be only metastable at normal pressure.", "The gap in r²SCAN is typically 20 to 30% too narrow, by our tests."], "values": {"mean_charges_e": {"Zn": 1.39, "Si": 3.33, "O": -1.58}, "charges_of_unlike_sites_e": {"O1": -1.51, "O2": -1.52, "O3": -1.69}, "mean_basin_volumes_Å3": {"Zn": 9.8, "Si": 2.8, "O": 14.3}}, "structure": {"cell": {"a": 9.8, "b": 9.204, "c": 5.294, "beta": 111.73}, "sites": [["Zn", "4e", 0, 0.109, 0.25], ["Zn", "4e", 0, 0.7661, 0.25], ["Si", "8f", 0.1976, 0.4154, 0.2334], ["O", "8f", 0.1207, 0.2606, 0.1253], ["O", "8f", 0.1231, 0.0865, 0.644], ["O", "8f", 0.1448, 0.4735, 0.4737]], "relaxed_in": "r²SCAN", "starting_structure": "a calculated one from the Materials Project"}, "ground_state": {"method": "r²SCAN", "program": "our DFT code", "energy_above_hull_meV_per_atom": 28, "magnetic_order": "none"}, "notes_on_the_results": {"notes": ["The remaining notes are on the crystal's structure and ground state.", "The crystal's relaxation began in space group P2_1/c with 40 atoms in the primitive cell, and ended within 0.03 Å of the higher symmetry of space group C2/c."]}, "run_times": {"this_property": ["Our DFT code, r²SCAN single point with Bader charges (20 atoms, 175 k-points): 9 s on 16 vCPUs (AMD EPYC)."]}}